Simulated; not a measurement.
{"step": "AlCl2* → AlCl* + Cl*", "face": "η₂-CuAl(001)", "about": "Part of a network of reactions for the thermal atomic layer deposition of CuAl on itself. The slab was cut from the crystal at rev-vdW-DF2's lattice (a = 12.064, b = 4.085, c = 6.914 Å), and is 11.3 Å thick, with its lowest 70% of atoms held and Al and Cu outermost. That cell is monoclinic, with β = 124.9°. In rev-vdW-DF2 it had the lowest surface energy of 43 endings of 6 low-index faces that aren't polar, each in its smallest cell, at chemical potentials midway between those of the film's equilibria with its two neighbouring solids. In rev-vdW-DF2's tests of this slab with Cl, CO and an adatom, a finer k-mesh than the energies' moved an energy of adsorption by up to 0.02 eV (1.6%), a wider cell (where the site was the same) by 0.01 eV (1.1%), and more held layers by 0.05 eV (3.6%), where the percentages are of those energies' mean size. The film is taken to be this form of the crystal, though it may grow in another, or be amorphous.", "method": "Plane-wave PAW DFT in our DFT code. rev-vdW-DF2 made the structures and vibrations, from starts that learned potentials proposed, and r²SCAN+rVV10, optB88-vdW and RPBE are single points on those structures. optB88-vdW is close kin to rev-vdW-DF2, so their agreement shows little, and RPBE has no dispersion, so it binds large fragments too weakly. A star marks what is adsorbed. Each fragment is alone in its cell on a clean face, where a film that grows is crowded and rough. Energies are electronic, with no zero-point energy unless they say so. The slab is Al60Cu55, with its lowest 80 atoms held, in a cell of 1.23 nm² by 27.5 Å, with a dipole correction. Its k-mesh is 2×2 shifted for structures and 3×3 shifted for energies, which are extrapolated from a Gaussian smearing of 0.2 eV. Each energy had a search for lower electronic states. rev-vdW-DF2's also tested for a magnet, and the other methods have spin only where it found one. Wavenumbers are with the slab held still, so by the reduced mass the stretch of a bond to one of its atoms is too low, by up to about half where that atom is much the lighter. Reactants and products are each at their lowest found, and apart, from runs that aren't among those timed here. Atoms count as bonded within 1.22 times the sum of their covalent radii plus 0.1 Å, and hollows of different stacking aren't told apart.", "search": "The learned potential PET-MAD began 18 scans and 40 guesses with the bonds half made, and refined the lowest, which it also tried at 24 other places. Another learned potential climbed from 32 copies of the lowest tops. DFT tried 4 of the lowest paths, and a lower one may exist. Moves between sites and conformers are taken to be faster than the step. One calculator jumped between all these structures, which is the likely cause of any warning on its trajectory's energy.", "known_errors": ["Against 15 barriers of small molecules on Ru, Rh, Ir and NiAl, derived from measurements (three are those of functionals that match molecular beams, one of them RPBE), the mean absolute error was 0.41 eV (46% of the mean size) in rev-vdW-DF2, 0.50 (55%) in r²SCAN+rVV10, 0.35 (39%) in optB88-vdW and 0.16 (18%) in RPBE. On average rev-vdW-DF2 put the 7 from the gas 0.56 eV (77%) too low, the 5 splittings on the surface 0.29 eV (31%) too low and the 3 recombinations 0.28 eV (22%) too high. In rev-vdW-DF2, 29 differences between them of over 0.2 eV (0.87 on average) were 58% off, and 86% had the right sign. So rev-vdW-DF2 missed our pass mark (0.2 eV and 25%, with differences under 50% off and 85% right in sign). RPBE met it. Trends between faces are barely tested. No measured case had a halogen, a precursor or a large ligand, or was on Mo or a silicide.", "In all 26 whole reactions that were checked against tabulated enthalpies (of metal halides, carbonyls and RuO₄), all four methods put the way from the gaseous precursor to the film too far uphill, by a mean 1.6 to 1.9 eV a molecule (47% to 57% of the mean size). Their spread doesn't show this error, and how it's shared among the steps is unknown.", "A random 162 steps were searched again on PET-MAD alone, about three times as hard and from another seed. In rev-vdW-DF2 its top was over 0.1 eV lower (about 14% of a typical barrier) in 24, and that much higher in 11. Only 10 of the lower ones were converged saddles that lead to the products, and those were at most 0.5 eV lower.", "As a test of the program alone, VASP made r²SCAN+rVV10 single points on the same structures for 1099 steps of smaller fragments without spin. Its barriers differed from our DFT code's by a mean 0.004 eV (0.6% of their mean size), and by at most 0.03."], "outcome": "The top is a saddle that was converged on DFT's forces, with a negative curvature along its mode. DFT relaxations from its two sides gave the structures before and after it. Those could stop at 0.05 eV/Å, so either may be a shelf and no true minimum.", "top_above_the_reactants_eV": {"rev-vdW-DF2": 0.42, "r²SCAN+rVV10": 0.71, "optB88-vdW": 0.31, "RPBE": 0.23, "range": "0.48 eV, 115% of their mean size (0.40 eV without RPBE)"}, "reaction_energy_eV": {"rev-vdW-DF2": 0.0, "r²SCAN+rVV10": 0.17, "optB88-vdW": -0.07, "RPBE": -0.07, "range": "0.24 eV, of values near zero (0.24 eV without RPBE)", "signs": "differ"}, "rates": {"about": "By transition-state theory, at kT/h over the highest in free energy of the top and the two sides, with no tunnelling, diffusion or count of equivalent paths. Where two fragments meet, a constant is per site, and is to be multiplied by both coverages. The adsorbate's atoms vibrate harmonically on a rigid slab, with imaginary modes and those under 50 cm⁻¹ raised to that, which understates the entropy of what is loosely bound.", "°C": [200, 300, 400], "forward": {"rev-vdW-DF2_zero_point_change_to_the_top_eV": -0.02, "rev-vdW-DF2_prefactor_over_the_top_at_300_°C_per_s": "1.8e+13", "log10_rate_constant_per_s": {"rev-vdW-DF2": [8.9, 9.7, 10.2], "r²SCAN+rVV10": [5.9, 7.2, 8.1], "optB88-vdW": [10.1, 10.6, 11.1], "RPBE": [11.0, 11.4, 11.7], "range": [5.1, 4.2, 3.6], "range_without_RPBE": [4.2, 3.4, 3.0]}}, "backward": {"rev-vdW-DF2_zero_point_change_to_the_top_eV": 0.0, "rev-vdW-DF2_prefactor_over_the_top_at_300_°C_per_s": "6.2e+12", "log10_rate_constant_per_s": {"rev-vdW-DF2": [8.3, 9.1, 9.7], "r²SCAN+rVV10": [7.1, 8.1, 8.8], "optB88-vdW": [8.8, 9.5, 10.0], "RPBE": [9.6, 10.2, 10.6], "range": [2.5, 2.1, 1.8], "range_without_RPBE": [1.7, 1.4, 1.2]}}}, "in_rev-vdW-DF2": {"apart": {"AlCl2*": "Al to 3 Al and 2 Cu; Cl to 1 Al (×2)", "AlCl*": "Al to 3 Al and 2 Cu; Cl to 1 Al", "Cl*": "Cl to 1 Al"}, "along_the_path": {"before": {"eV_against_the_top_on_the_structures_mesh": -0.2, "parting_Al1–Cl2_Å": 2.39, "bonded": "Al to 2 Al; Cl to 1 Al"}, "top": {"eV_against_the_top_on_the_structures_mesh": 0.0, "parting_Al1–Cl2_Å": 3.27, "bonded": "Al to 2 Al; Cl to 1 Al"}, "after": {"eV_against_the_top_on_the_structures_mesh": -0.2, "parting_Al1–Cl2_Å": 4.45, "bonded": "Al to 3 Al and 1 Cu; Cl to 1 Al"}}, "at_the_top": {"bonds_to_the_slab_Å": {"Al1–Al(s)": [2.59, 2.59], "Cl2–Al(s)": [2.2]}, "own_bonds_Å": {"Al1–Cl3": 2.13}, "bader_charge_e": -0.96, "bader_charges_e": {"Al1": 0.69, "Cl2": -0.83, "Cl3": -0.81}, "work_function_eV": {"clean": 4.09, "with_it": 5.07}, "largest_move_of_a_slab_atom_Å": 0.46, "wavenumbers_cm-1": "61i 46 48 72 76 140 214 273 498", "structure_Å": "Al1 0.00 0.00 1.95; Cl2 3.20 -0.56 2.33; Cl3 -0.83 -0.27 3.90; Al(s) 0.23 1.89 0.21; Al(s) 0.48 -1.80 0.15; Al(s) 3.69 -0.18 0.21"}}, "run_times": ["a search for a fragment's poses with the learned potential PET-MAD (118 atoms): 397 s on 16 vCPUs (AMD EPYC).", "a search for a step's saddles with the learned potential PET-MAD (118 atoms): 986 s on 16 vCPUs (AMD EPYC).", "rev-vdW-DF2 search for a saddle and its ends in our DFT code, with the learned potential PET-MAD choosing the steps, 2 runs (118 atoms): 330 to 834 s each on 16 vCPUs (AMD EPYC).", "rev-vdW-DF2 relaxation of a slab in our DFT code (115 atoms): 109 s on 16 vCPUs (Intel Xeon).", "rev-vdW-DF2 single point on a slab in our DFT code, with a search for lower electronic states, 3 runs (115 to 118 atoms): 61 to 696 s each on 16 vCPUs (AMD EPYC, Intel Xeon).", "r²SCAN+rVV10 single point on a slab in our DFT code, with a search for lower electronic states, 2 runs (115 to 118 atoms): 171 to 604 s each on 16 vCPUs (AMD EPYC, Intel Xeon).", "optB88-vdW single point on a slab in our DFT code, with a search for lower electronic states, 2 runs (115 to 118 atoms): 78 to 266 s each on 16 vCPUs (AMD EPYC, Intel Xeon).", "RPBE single point on a slab in our DFT code, with a search for lower electronic states, 2 runs (115 to 118 atoms): 43 to 51 s each on 16 vCPUs (AMD EPYC).", "searches for saddles and their ends with a learned potential, and not DFT (118 atoms): 15 s on one shared H100.", "rev-vdW-DF2 force constants of an adsorbate by finite differences in our DFT code (118 atoms): 282 s on 16 vCPUs (AMD EPYC)."]}